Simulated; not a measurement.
{"formula": "Ta4WRh", "space_group": "P4/mmm", "property": "optical response and colour of a metal", "method": {"name": "r²SCAN", "program": "dft", "known_error": "In our tests on 21 metals, its reflectance near 633 nm missed the measured one by 4 percentage points in the median, but by 19 to 28 in copper, TiN and AuAl₂, and in an earlier test by 38 in VN."}, "notes": ["The spectrum is that of independent particles, without local fields or spin–orbit coupling. The free electrons' damping isn't calculated, but taken as 0.1 eV. The transitions between bands are smeared by 0.1 eV, and their lifetimes, which would smooth peaks and dips, are left out.", "A reflectance is a flat surface's at normal incidence, and the colour is that of its mirror reflection in daylight. They and ε are means over polarisations. The film is free-standing and has that mean ε, and the sunlight is AM1.5G. The sphere is far smaller than the wavelength, and a value for a range is a mean over photon energy.", "The lowest plasmon is taken as the first energy at which ε₁ rises through zero with an ε₂ under 2, or under 5 if that zero is sharp. The strongest peak of energy loss can lie far higher. Over 8 eV ε₁ often grazes zero, so the plasmon can be many eV wide, and another zero could have counted. Its energy hasn't been tested against measurement."], "values": {"unscreened_plasma_energy_of_free_electrons_eV": 5.36, "least_unscreened_plasma_energy_over_polarisations_eV": 4.29, "polarisation_of_plasmon_and_onset": "across c", "lowest_plasmon_eV": 22.61, "interband_onset_eV": null, "reflectance_percent": {"450 nm": 53, "550 nm": 60, "633 nm": 64, "650 nm": 64}, "permittivity_at_633_nm": {"ε1": -7.5, "ε2": 28}, "interband_ε2": {"0.5 eV": 63, "0.75 eV": 61, "1 eV": 46, "1.25 eV": 43, "1.5 eV": 35, "2 eV": 26, "3 eV": 16, "5 eV": 15}, "plasmonic_quality_−ε1/ε2_at_633_nm": 0.27, "colour_CIELAB": {"L*": 82, "a*": 1, "b*": 6, "C*": 6}, "sunlight_absorbed_by_an_opaque_piece_percent": 36, "daylight_through_a_10_nm_film_percent": 19, "width_of_hyperbolic_range_eV": 0.0, "absorption_of_a_small_sphere_in_water_um2_per_um3": {"400 to 700 nm": 13, "700 to 1350 nm": 3.7}, "mean_interband_ε2_from_800_to_2500_nm": 49}, "structure": {"cell": {"a": 3.225, "c": 9.739}, "sites": [["Ta", "2g", 0, 0, 0.3384], ["Ta", "2h", 0.5, 0.5, 0.1641], ["W", "1a", 0, 0, 0], ["Rh", "1d", 0.5, 0.5, 0.5]], "relaxed_in": "r²SCAN", "starting_structure": "a calculated one from the Alexandria database"}, "ground_state": {"method": "r²SCAN", "program": "dft", "energy_above_hull_meV_per_atom": 39, "magnetic_order": "none"}, "notes_on_the_results": {"notes": ["The free electrons' plasma energy is 5.36 eV (5.8 across c and 4.3 along c). The plasmon is given for light polarised across c, where the crystal conducts best. That polarisation's ε₁ first rises through zero at 3.48 eV, but with an ε₂ of 15 that is too damped to count as a plasmon. The lowest zero that is sharp, or has little loss, is the plasmon at 22.61 eV.", "For light polarised across c, the ε₂ of the transitions between bands is already over 1 at 0.3 eV, the lowest energy that is looked at, so no onset is given. A clear window, in which it stays under 1 just above the plasmon, is looked for only where the plasmon lies under 5 eV.", "The absorption of a small sphere of it in water has no strong, clear peak between 0.5 and 5 eV, but rises to 35 μm² per μm³ by 5 eV. The sphere's plasmon needs ε₁ near −3.5 and a small ε₂.", "From 3.85 eV to 4.45 eV, ε₁ is negative for one polarisation and positive for another, and that is the widest of several such stretches. But to count as hyperbolic it has to be larger in size than ε₂ in both, and no such range is 0.05 eV wide. Within that stretch it comes nearest at 4.06 eV, where ε is −1.1 + 15i across c and 1.1 + 15i along c."]}, "run_times": {"this_property": ["r²SCAN single point with independent-particle optics (6 atoms, 588 k-points, 147-point k-mesh for the optics, 104 bands, k·p interpolation between the k-points): 60 s on 4 vCPUs (AMD EPYC)."]}}